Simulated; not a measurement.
{"formula": "ZrTi2NiIr2Al3", "space_group": "Amm2", "property": "optical response and colour of a metal", "method": {"name": "r²SCAN", "program": "dft", "known_error": "In our tests on 21 metals, its reflectance near 633 nm missed the measured one by 4 percentage points in the median, but by 19 to 28 in copper, TiN and AuAl₂, and in an earlier test by 38 in VN."}, "notes": ["The spectrum is that of independent particles, without local fields or spin–orbit coupling. The free electrons' damping isn't calculated, but taken as 0.1 eV. The transitions between bands are smeared by 0.1 eV, and their lifetimes, which would smooth peaks and dips, are left out.", "A reflectance is a flat surface's at normal incidence, and the colour is that of its mirror reflection in daylight. They and ε are means over polarisations. The film is free-standing and has that mean ε, and the sunlight is AM1.5G. The sphere is far smaller than the wavelength, and a value for a range is a mean over photon energy. The dip is the lowest clear local minimum from 390 to 750 nm, and its place is only rough.", "The lowest plasmon is taken as the first energy at which ε₁ rises through zero with an ε₂ under 2, or under 5 if that zero is sharp. The strongest peak of energy loss can lie far higher. Over 8 eV ε₁ often grazes zero, so the plasmon can be many eV wide, and another zero could have counted. Its energy hasn't been tested against measurement."], "values": {"unscreened_plasma_energy_of_free_electrons_eV": 1.55, "least_unscreened_plasma_energy_over_polarisations_eV": 0.79, "polarisation_of_plasmon_and_onset": "along a", "lowest_plasmon_eV": 16.52, "interband_onset_eV": null, "reflectance_percent": {"450 nm": 52, "550 nm": 53, "633 nm": 56, "650 nm": 57}, "permittivity_at_633_nm": {"ε1": 2.4, "ε2": 26}, "dip_in_reflectance": {"wavelength_nm": 480, "reflectance_percent": 50}, "interband_ε2": {"0.5 eV": 14, "0.75 eV": 23, "1 eV": 44, "1.25 eV": 48, "1.5 eV": 40, "2 eV": 25, "3 eV": 21, "5 eV": 10}, "colour_CIELAB": {"L*": 78, "a*": 3, "b*": 1, "C*": 3}, "sunlight_absorbed_by_an_opaque_piece_percent": 43, "daylight_through_a_10_nm_film_percent": 20, "width_of_hyperbolic_range_eV": 0.0, "absorption_of_a_small_sphere_in_water_um2_per_um3": {"400 to 700 nm": 11, "700 to 1350 nm": 3.0}, "mean_interband_ε2_from_800_to_2500_nm": 36}, "structure": {"cell": {"a": 3.108, "b": 12.526, "c": 7.128}, "sites": [["Zr", "2a", 0, 0, 0], ["Ti", "4d", 0, 0.1962, 0.4072], ["Ni", "2a", 0, 0, 0.6081], ["Ir", "4e", 0.5, 0.1713, 0.1084], ["Al", "2b", 0.5, 0, 0.3526], ["Al", "4e", 0.5, 0.1331, 0.7301]], "relaxed_in": "r²SCAN", "starting_structure": "a calculated one from the Open Quantum Materials Database"}, "ground_state": {"method": "r²SCAN", "program": "dft", "energy_above_hull_meV_per_atom": 52, "magnetic_order": "none"}, "notes_on_the_results": {"notes": ["The free electrons' plasma energy is 1.55 eV (2.3 along a, 0.8 along b and 1.1 along c). The plasmon is given for light polarised along a, where the crystal conducts best. That polarisation's ε₁ first rises through zero at 0.30 eV, but with an ε₂ of 33 that is too damped to count as a plasmon. The lowest zero that is sharp, or has little loss, is the plasmon at 16.52 eV.", "Up to 8 eV, the mean ε₂ of the transitions between bands has a local peak of 56 at 1.2 eV. For light polarised along a, the ε₂ of the transitions between bands is already over 1 at 0.3 eV, the lowest energy that is looked at, so no onset is given. A clear window, in which it stays under 1 just above the plasmon, is looked for only where the plasmon lies under 5 eV.", "The absorption of a small sphere of it in water has no strong, clear peak between 0.5 and 5 eV, but rises to 52 μm² per μm³ by 5 eV. The sphere's plasmon needs ε₁ near −3.5 and a small ε₂.", "From 2.66 eV to 3.49 eV, ε₁ is negative for one polarisation and positive for another, and that is the widest of several such stretches. But to count as hyperbolic it has to be larger in size than ε₂ in both, and no such range is 0.05 eV wide. Within that stretch it comes nearest at 3.20 eV, where ε is −3.6 + 21i along a, 3.1 + 13i along b and 1.4 + 17i along c."]}, "run_times": {"this_property": ["r²SCAN single point with independent-particle optics (9 atoms, 440 k-points, 220-point k-mesh for the optics, 122 bands, k·p interpolation between the k-points): 2.1 min on 4 vCPUs (AMD EPYC)."]}}